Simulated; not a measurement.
{"formula": "Al10Si2O19", "space_group": "Pm", "property": "Bader charges", "method": {"name": "r²SCAN, with Bader's analysis of the density", "program": "our DFT code", "known_error": "In our tests on over 100 crystals, our DFT code's and VASP's mean charges of an element differed by 0.01 e in the median, and by about 0.3 e at most, in perchlorates, where our DFT code's match a calculation with all the electrons."}, "notes": ["Sites are numbered by element in the order of the structure's list, and are given only where an element's atoms differ by 0.05 e or more.", "A Bader charge is not an oxidation state: in a salt it's usually smaller, and in an alloy it also counts how the atoms share the space.", "Our own script averages the atoms' charges, and gives any maximum of the density on a bond between two like atoms of a non-metal or metalloid to those atoms.", "The remaining notes are on the crystal's structure and ground state.", "The gap in r²SCAN is typically 20 to 30% too narrow, by our tests."], "caution": "The crystal's structure or ground state is in some doubt; see the notes after the results.", "values": {"mean_charges_e": {"Al": 2.58, "Si": 3.32, "O": -1.71}, "charges_of_unlike_sites_e": {"O1": -1.7, "O2": -1.7, "O3": -1.67, "O4": -1.72, "O5": -1.7, "O6": -1.71, "O7": -1.7, "O8": -1.7, "O9": -1.73, "O10": -1.71, "O11": -1.71, "O12": -1.71, "O13": -1.72, "O14": -1.69, "O15": -1.7, "O16": -1.71, "O17": -1.71, "O18": -1.72, "O19": -1.71}, "mean_basin_volumes_Å3": {"Al": 3.4, "Si": 2.9, "O": 15.4}}, "structure": {"cell": {"a": 7.392, "b": 2.907, "c": 16.04, "beta": 90.09}, "sites": [["Al", "1a", 0, 0, 0], ["Al", "1a", 0.0256, 0, 0.2399], ["Al", "1a", 0.0871, 0, 0.5488], ["Al", "1a", 0.5062, 0, 0.5267], ["Al", "1a", 0.5989, 0, 0.9764], ["Al", "1a", 0.897, 0, 0.8201], ["Al", "1b", 0.2395, 0.5, 0.3914], ["Al", "1b", 0.2623, 0.5, 0.8842], ["Al", "1b", 0.7388, 0.5, 0.1352], ["Al", "1b", 0.7685, 0.5, 0.6535], ["Si", "1a", 0.3919, 0, 0.6997], ["Si", "1a", 0.4129, 0, 0.2333], ["O", "1a", 0.1238, 0, 0.3416], ["O", "1a", 0.1278, 0, 0.8415], ["O", "1a", 0.229, 0, 0.1821], ["O", "1a", 0.3072, 0, 0.6049], ["O", "1a", 0.3785, 0, 0.4377], ["O", "1a", 0.4217, 0, 0.9029], ["O", "1a", 0.5979, 0, 0.1801], ["O", "1a", 0.6063, 0, 0.6854], ["O", "1a", 0.8134, 0, 0.9234], ["O", "1a", 0.8714, 0, 0.0901], ["O", "1a", 0.912, 0, 0.6215], ["O", "1b", 0.0923, 0.5, 0.4908], ["O", "1b", 0.1272, 0.5, 0.9827], ["O", "1b", 0.3403, 0.5, 0.7435], ["O", "1b", 0.4198, 0.5, 0.2897], ["O", "1b", 0.5917, 0.5, 0.0359], ["O", "1b", 0.6265, 0.5, 0.5494], ["O", "1b", 0.8432, 0.5, 0.765], ["O", "1b", 0.8971, 0.5, 0.2271]], "relaxed_in": "r²SCAN", "starting_structure": "a calculated one from the Materials Project"}, "ground_state": {"method": "r²SCAN", "program": "our DFT code", "energy_above_hull_meV_per_atom": 88, "magnetic_order": "none"}, "notes_on_the_results": {"notes": ["The basins leave out 3% of the cell, where the density is under 0.001 electrons per bohr³.", "The remaining notes are on the crystal's structure and ground state.", "Another structure of this formula, one from the Materials Project in space group Pm too but with its atoms arranged differently, lies 13 meV per atom below the crystal."]}, "run_times": {"this_property": ["Our DFT code, r²SCAN single point with Bader charges (31 atoms, 120 k-points): 19 s on 16 vCPUs (AMD EPYC)."]}}